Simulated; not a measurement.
{"formula": "CsLuCdTe3", "space_group": "Cmcm", "property": "surface energy and band edges", "of": {"face": "(0 2 1)", "terminations": ["Cs, with half a plane of Te at 0.32 Å and Lu at 1.71 Å beneath it as cut", "Cd, with half a plane of Te at 0.32 Å and Te at 1.44 Å beneath it as cut"]}, "method": {"name": "r²SCAN+rVV10 on a slab", "program": "dft"}, "notes": ["The cut isn't flat, but goes round some atoms.", "The cut breaks 11.0 Cs–Te (3.82 to 4.01 Å), 1.6 Cd–Te (2.78 Å) and 1.6 Lu–Te (3.10 Å) bonds per nm², for the two new faces together.", "The slab's two sides differ, so its energy and stress are their means, and any pair of numbers is in the order of the terminations.", "The slab is bare and stoichiometric. A learned potential (PET-OMat) chose its cut.", "The values leave out spin–orbit coupling.", "The remaining notes are on the crystal's structure and ground state.", "The gap in r²SCAN+rVV10 is typically 20 to 30% too narrow, by our tests.", "With spin–orbit coupling a gap in r²SCAN+rVV10 is usually too narrow, so it needn't be nearer the real one than the gap without."], "caution": "Some of these results are doubtful; see the notes after them.", "values": {"mean_surface_energy_J_per_m2": null, "ionisation_energy_eV": null, "electron_affinity_eV": null}, "structure": {"cell": {"a": 4.438, "b": 16.738, "c": 11.662}, "sites": [["Cs", "4c", 0, 0.2507, 0.25], ["Lu", "4a", 0, 0, 0], ["Cd", "4c", 0, 0.5422, 0.25], ["Te", "4c", 0, 0.9365, 0.25], ["Te", "8f", 0, 0.3771, 0.5419]], "relaxed_in": "r²SCAN+rVV10", "starting_structure": "a measured one from the Crystallography Open Database", "slab": {"atoms": 36, "thickness_A": 20.4, "surface_cell": {"a": 4.44, "b": 14.53, "gamma": 81.2}}}, "ground_state": {"method": "r²SCAN+rVV10", "program": "dft", "energy_above_hull_meV_per_atom": 0, "magnetic_order": "none"}, "notes_on_the_results": {"notes": ["As cut, the slab seems to have an electric field inside, from a polar cut or from charge that passes between its sides, and it wasn't relaxed. Another termination of this face needn't have one. Such a field tilts a slab's levels, and makes its energy depend on its thickness. So its figures are unreliable, and none is given as a value."], "on_the_method": {"known_error": "None applies, since it gives no value."}}, "run_times": {"this_property": ["The learned potential PET-OMat, first guess at the structure, which DFT may not use (12 atoms): 17 s on 4 vCPUs (Intel Xeon).", "The learned potential PET-OMat, screening and relaxations of candidate slabs, 3 runs (at most 128 atoms): from 60 s (1 face) to 6.7 min (15 faces) on 16 vCPUs, summing to 8.8 min.", "r²SCAN+rVV10 relaxation in a fixed cell, 2 runs (4 k-points, cell with vacuum): 74 s (48 atoms, 5 steps) and 1.9 min (72 atoms, 4 steps) on 16 vCPUs (AMD EPYC).", "r²SCAN+rVV10 single point, 2 runs (6 k-points, cell with vacuum): 4 s (48 atoms) and 5 s (72 atoms) on one H100 GPU.", "r²SCAN+rVV10 single point (24 atoms, 18 k-points): 29 s on 4 vCPUs (Intel Xeon 6975P-C).", "r²SCAN+rVV10 single point with band energies, 3 runs (cell with vacuum): from 2.3 min (60 atoms, 5 k-points, bands at 15 k-points) to 3.6 min (72 atoms, 6 k-points, bands at 17 k-points) on 16 vCPUs (AMD EPYC), summing to 9.3 min.", "r²SCAN+rVV10 single point with band energies (12 atoms, 24 k-points, bands at 1 k-point): 15 s on 4 vCPUs (AMD EPYC).", "HSE06 single point with band energies (12 atoms, 24 k-points, bands at 1 k-point): 25 s on 16 vCPUs (AMD EPYC).", "r²SCAN+rVV10 single point, 11 runs: from 11 s (24 atoms, 24 k-points) to 2.4 min (36 atoms, 52 k-points, cell with vacuum) on 16 vCPUs (AMD EPYC), summing to 8.9 min.", "r²SCAN+rVV10 single point, 2 runs (12 atoms): 16 s (30 k-points) and 19 s (40 k-points) on 4 vCPUs (AMD EPYC).", "HSE06 single point, 3 runs (cell with vacuum): from 1.9 min (36 atoms, 3 k-points) to 3.1 min (48 atoms, 4 k-points) on 16 vCPUs (AMD EPYC), summing to 6.9 min.", "r²SCAN+rVV10 relaxation in a fixed cell, 4 runs (4 k-points, cell with vacuum): from 34 s (36 atoms, 5 steps) to 2.0 min (72 atoms, 6 steps) on 16 vCPUs (AMD EPYC), summing to 4.5 min.", "r²SCAN+rVV10 single point with band energies (12 atoms, 20 k-points, bands at 1 k-point): 9 s on 4 vCPUs (AMD EPYC 9R45).", "Together these used 11 vCPU-hours and 9 s of an H100.", "These runs were for 4 cuts of its faces together."]}}